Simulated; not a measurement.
{"formula": "Ba4Nb2O9", "space_group": "P-3m1", "property": "Seebeck coefficient against doping and temperature", "of": {"carriers": "electrons"}, "method": {"name": "Boltzmann equation at a constant relaxation time, on HSE06's bands with spin–orbit coupling, as our own script fitted them to its levels and r²SCAN's", "program": "The DFT code and BoltzTraP2 26.3.1", "known_error": "In our only tests with gaps over 1 eV in r²SCAN, on three oxides and TiCoSb, whose gaps reach 2.2 eV, it fell short of all 14 measured coefficients, typically by a third. Our checks add no k-points between the lines that a note describes, so a value can occasionally be off by several times what they show, above all where many bands cross near an edge, as in a supercell."}, "notes": ["Each mass is that of one parabolic band with as many electrons and the same conductivity or Seebeck coefficient.", "The values without an axis are for grains of all orientations side by side.", "While one sign of carrier conducts, the coefficient depends on how the relaxation time changes with energy, and not on its length. The second set of values has scattering in proportion to the density of states, which in doped crystals missed measurements by more, nearly always falling short, and sometimes had the wrong sign.", "The highest power factor is sought among the dopings of 10¹⁷ to 10²¹ per cm³ that give the coefficient the carriers' own sign, and leave the Fermi level within 0.5 eV of the gap.", "Doping only moves the Fermi level in the static crystal's bands, which is crude at 10²¹ per cm³. Phonon drag and polarons are left out, and whether the crystal can be so doped or so heated isn't calculated.", "The remaining notes are on the crystal's structure and ground state.", "In a wide-gap oxide of Ti, V, Nb, Ta, Mo or W, the gap in r²SCAN is typically 0 to 15% below the measured edge of absorption, by our tests."], "caution": "The crystal's structure or ground state is in some doubt; see the notes after the results.", "values": {"net_doping_per_cm3": [1e+18, 1e+19, 1e+20, 1e+21], "seebeck_coefficient_microvolt_per_K": {"300 K": [-652, -454, -262, -93], "600 K": [-731, -533, -336, -144], "900 K": [-767, -569, -371, -174]}, "seebeck_coefficient_with_scattering_by_density_of_states_microvolt_per_K": {"300 K": [-586, -389, -205, -76], "600 K": [-694, -496, -302, -127], "900 K": [-745, -547, -350, -162]}, "seebeck_coefficient_by_axis_microvolt_per_K": {"a": {"300 K": [-654, -456, -264, -95], "600 K": [-733, -535, -338, -146], "900 K": [-770, -571, -373, -177]}, "c": {"300 K": [-649, -451, -259, -90], "600 K": [-727, -529, -331, -140], "900 K": [-762, -564, -365, -168]}}, "conductivity_over_relaxation_time_1e18_per_ohm_m_s": {"300 K": [0.035, 0.34, 3.4, 31], "600 K": [0.031, 0.31, 3.1, 29], "900 K": [0.028, 0.28, 2.8, 27]}, "conductivity_over_relaxation_time_by_axis_1e18_per_ohm_m_s": {"a": {"300 K": [0.034, 0.34, 3.4, 32], "600 K": [0.031, 0.31, 3.1, 30], "900 K": [0.029, 0.29, 2.9, 27]}, "c": {"300 K": [0.035, 0.35, 3.4, 31], "600 K": [0.031, 0.31, 3.0, 28], "900 K": [0.027, 0.27, 2.7, 25]}}, "fermi_level_above_the_conduction_band_bottom_eV": {"300 K": [-0.13, -0.07, 0.0, 0.1], "600 K": [-0.32, -0.2, -0.07, 0.08], "900 K": [-0.52, -0.34, -0.16, 0.05]}, "conductivity_mass_in_electron_masses": {"300 K": [0.82, 0.82, 0.83, 0.9], "600 K": [0.9, 0.91, 0.91, 0.97], "900 K": [0.99, 0.99, 1.0, 1.1]}, "seebeck_mass_in_electron_masses": {"300 K": [3.4, 3.4, 3.5, 3.3], "600 K": [3.2, 3.2, 3.1, 2.9], "900 K": [2.8, 2.8, 2.8, 2.5]}, "highest_power_factor_over_relaxation_time_1e10_W_per_m_K2_s": {"300 K": 32, "600 K": 62, "900 K": 81}, "doping_at_that_power_factor_per_cm3": {"300 K": 4e+20, "600 K": 7e+20, "900 K": 9e+20}, "seebeck_coefficient_at_that_power_factor_microvolt_per_K": {"300 K": -149, "600 K": -172, "900 K": -181}, "gap_of_these_bands_eV": 4.49}, "structure": {"cell": {"a": 5.941, "c": 8.32}, "sites": [["Ba", "1a", 0, 0, 0], ["Ba", "1b", 0, 0, 0.5], ["Ba", "2d", "1/3", "2/3", 0.2539], ["Nb", "2d", "1/3", "2/3", 0.8375], ["O", "3e", 0.5, 0, 0], ["O", "6i", 0.1747, 0.8253, 0.7251]], "relaxed_in": "r²SCAN", "starting_structure": "a calculated one from the Materials Project"}, "ground_state": {"method": "r²SCAN", "program": "dft", "energy_above_hull_meV_per_atom": 26, "magnetic_order": "none"}, "notes_on_the_results": {"notes": ["The bands are r²SCAN's, corrected by a fit to HSE06's own levels at 36 k-points. Near the edges the fit misses a point that is left out of it by about 2 meV, on average.", "The bands have a gap of 4.49 eV, against a gap of 3.49 eV in r²SCAN with spin–orbit coupling.", "Within 0.3 eV of their bottom, the conduction bands have minima at L (3 valleys), at Γ (one valley, 0.02 eV higher), at Γ (one valley, 0.04 eV higher) and at Γ (one valley, 0.12 eV higher). Valleys with a barrier of under 15 meV between them count as one. Where two bands cross, the interpolation can make the crossing look like a valley.", "The sums count the calculated bands' states within 1.2 eV of the band edges, with BoltzTraP2's limit on the Fermi function's argument (fd._FD_XMAX) set to 60. For the second set, our script finds the mean squared velocity at each energy in bins of 0.005 meV, on up to eight randomly shifted k-meshes.", "BoltzTraP2 interpolated the bands from 330 k-points that symmetry leaves distinct, and misses further points near the edges by about 1 meV. The crystal's lattice planes lie up to 8.3 Å apart, so each k-point near a band edge was put on a line of 20 across the zone, at right angles to those planes. As a check, the sums were repeated with lines of half as many, and with a Fourier series that is smoother from one line to the next, each time with other random shifts. That changes the given tables of Seebeck coefficients and conductivities by 1% or less, with a coefficient's size taken as at least 86 μV/K and at most 500.", "The remaining notes are on the crystal's structure and ground state.", "The crystal lies 26 meV per atom above another structure of this formula, one from the Materials Project in space group P6_3/m."]}, "run_times": {"this_property": ["r²SCAN+SOC single point with band energies, 4 runs (15 atoms, 36 k-points): from 9 s (bands at 6 k-points) to 33 s (bands at 67 k-points) on 16 vCPUs (AMD EPYC), summing to 86 s.", "Gaussian-process model of a hybrid's correction to the bands, 3 runs: 1 to 2 s each on 4 vCPUs (Intel Xeon), summing to 5 s.", "HSE06+SOC single point with band energies, 2 runs (15 atoms, 18 k-points, light settings): 2.5 min (bands at 12 k-points) and 3.1 min (bands at 18 k-points) on 16 vCPUs (AMD EPYC).", "r²SCAN+SOC single point with band energies, 2 runs (15 atoms, 36 k-points, bands at 104 k-points): 36 to 37 s each on 16 vCPUs (Intel Xeon).", "BoltzTraP2, band interpolation and Boltzmann transport, 3 runs (15 atoms, 16 bands): from 33 s (330 irreducible k-points) to 38 s (170 irreducible k-points) on 4 vCPUs (AMD EPYC), summing to 1.8 min.", "BoltzTraP2, band interpolation and search for valleys (15 atoms, 16 bands, 128 irreducible k-points): 4 s on 4 vCPUs (AMD EPYC).", "Together these used 2.3 vCPU-hours."]}}